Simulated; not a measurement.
{"step": "SiCl2I2* → SiCl2I* + I*", "face": "Mo₃Si(110)", "about": "Part of a network of reactions for the thermal atomic layer deposition of Mo3Si on itself. The slab was cut from the crystal at rev-vdW-DF2's lattice (a = 4.891 Å), and is 6.7 Å thick, with its lowest 44% of atoms held and Si outermost. In rev-vdW-DF2 it had the lowest surface energy of 15 endings of 5 low-index faces that aren't polar, each in its smallest cell, at chemical potentials midway between those of the film's equilibria with its two neighbouring solids. In rev-vdW-DF2's tests of this slab with Cl, CO and an adatom, a finer k-mesh than the energies' moved an energy of adsorption by up to 0.008 eV (0.5%), a wider cell (where the site was the same) by 0.005 eV (0.3%), and more held layers by 0.05 eV (3.1%), where the percentages are of those energies' mean size.", "method": "Plane-wave PAW DFT in our DFT code. rev-vdW-DF2 made the structures and vibrations, from starts that learned potentials proposed, and r²SCAN+rVV10, optB88-vdW and RPBE are single points on those structures. optB88-vdW is close kin to rev-vdW-DF2, so their agreement shows little, and RPBE has no dispersion, so it binds large fragments too weakly. A star marks what is adsorbed. Each fragment is alone in its cell on a clean face, where a film that grows is crowded and rough. Energies are electronic, with no zero-point energy unless they say so. The slab is Mo48Si24, with its lowest 32 atoms held, in a cell of 1.35 nm² by 25 Å, with a dipole correction. Its k-mesh is 2×2 shifted for structures and 3×3 shifted for energies, which are extrapolated from a Gaussian smearing of 0.2 eV. Each energy had a search for lower electronic states. rev-vdW-DF2's also tested for a magnet, and the other methods have spin only where it found one. Wavenumbers are with the slab held still, so by the reduced mass the stretch of a bond to one of its atoms is too low, by up to about half where that atom is much the lighter. Reactants and products are each at their lowest found, and apart, from runs that aren't among those timed here. For a metal complex that any cycle doses, a whole silane, H2, O2, O3 and N2O, that is only among the forms in which it lands from the gas. Free molecules and solids were relaxed in rev-vdW-DF2 too, in cells and meshes of their own, and each method has one cutoff for them and the slab. Atoms count as bonded within 1.22 times the sum of their covalent radii plus 0.1 Å, and hollows of different stacking aren't told apart.", "search": "The learned potential PET-MAD began 18 scans and 40 guesses with the bonds half made, and refined the lowest, which it also tried at 24 other places. Another learned potential climbed from 32 copies of the lowest tops. DFT tried 2 of the lowest paths, and a lower one may exist. Moves between sites and conformers are taken to be faster than the step. One calculator jumped between all these structures, which is the likely cause of any warning on its trajectory's energy.", "known_errors": ["Against 15 barriers of small molecules on Ru, Rh, Ir and NiAl, derived from measurements (three are those of functionals that match molecular beams, one of them RPBE), the mean absolute error was 0.41 eV (46% of the mean size) in rev-vdW-DF2, 0.50 (55%) in r²SCAN+rVV10, 0.35 (39%) in optB88-vdW and 0.16 (18%) in RPBE. On average rev-vdW-DF2 put the 7 from the gas 0.56 eV (77%) too low, the 5 splittings on the surface 0.29 eV (31%) too low and the 3 recombinations 0.28 eV (22%) too high. In rev-vdW-DF2, 29 differences between them of over 0.2 eV (0.87 on average) were 58% off, and 86% had the right sign. So rev-vdW-DF2 missed our pass mark (0.2 eV and 25%, with differences under 50% off and 85% right in sign). RPBE met it. Trends between faces are barely tested. No measured case had a halogen, a precursor or a large ligand, or was on Mo or a silicide.", "A random 162 steps were searched again on PET-MAD alone, about three times as hard and from another seed. In rev-vdW-DF2 its top was over 0.1 eV lower (about 14% of a typical barrier) in 24, and that much higher in 11. Only 10 of the lower ones were converged saddles that lead to the products, and those were at most 0.5 eV lower.", "As a test of the program alone, VASP made r²SCAN+rVV10 single points on the same structures for 1099 steps of smaller fragments without spin. Its barriers differed from our DFT code's by a mean 0.004 eV (0.6% of their mean size), and by at most 0.03."], "outcome": "The top is a saddle that was converged on DFT's forces, with a negative curvature along its mode. DFT relaxations from its two sides gave the structures before and after it. Those could stop at 0.05 eV/Å, so either may be a shelf and no true minimum. The saddle's mode hardly changes the reacting Si–I distance, so it's mainly another motion, such as a turn, a slide or an approach to the slab.", "top_above_the_reactants_eV": {"rev-vdW-DF2": 0.31, "r²SCAN+rVV10": 0.23, "optB88-vdW": 0.29, "RPBE": 0.17, "range": "0.14 eV, 56% of their mean size (0.08 eV without RPBE)"}, "top_above_the_free_molecule_eV": {"rev-vdW-DF2": -1.84, "r²SCAN+rVV10": -1.82, "optB88-vdW": -1.87, "RPBE": -0.43, "range": "1.44 eV, 97% of their mean size (0.05 eV without RPBE)", "signs": "agree"}, "reaction_energy_eV": {"rev-vdW-DF2": -0.43, "r²SCAN+rVV10": -0.42, "optB88-vdW": -0.42, "RPBE": -0.56, "range": "0.14 eV, 31% of their mean size (0.01 eV without RPBE)", "signs": "agree"}, "rates": {"about": "By transition-state theory, at kT/h over the highest in free energy of the top and the two sides, with no tunnelling, diffusion or count of equivalent paths. Where two fragments meet, a constant is per site, and is to be multiplied by both coverages. The adsorbate's atoms vibrate harmonically on a rigid slab, with imaginary modes and those under 50 cm⁻¹ raised to that, which understates the entropy of what is loosely bound.", "°C": [200, 300, 400], "forward": {"rev-vdW-DF2_zero_point_change_to_the_top_eV": 0.0, "rev-vdW-DF2_prefactor_over_the_top_at_300_°C_per_s": "3.9e+12", "log10_rate_constant_per_s": {"rev-vdW-DF2": [9.2, 9.8, 10.2], "r²SCAN+rVV10": [10.1, 10.5, 10.9], "optB88-vdW": [9.5, 10.0, 10.4], "RPBE": [10.7, 11.1, 11.3], "range": [1.5, 1.3, 1.1], "range_without_RPBE": [0.9, 0.7, 0.7]}}, "backward": {"rev-vdW-DF2_zero_point_change_to_the_top_eV": 0.0, "rev-vdW-DF2_prefactor_over_the_top_at_300_°C_per_s": "1.3e+12", "log10_rate_constant_per_s": {"rev-vdW-DF2": [4.2, 5.6, 6.5], "r²SCAN+rVV10": [5.1, 6.3, 7.2], "optB88-vdW": [4.5, 5.8, 6.8], "RPBE": [4.3, 5.7, 6.6], "range": [0.9, 0.7, 0.7], "range_without_RPBE": [0.9, 0.7, 0.7]}}, "from_the_gas": {"about": "Of an ideal gas that is trapped at every collision, and then either leaves or takes this step, on 15 sites a nm².", "collisions_per_site_and_s_at_10_Pa": [4300.0, 3900.0, 3600.0], "log10_chance_per_collision": {"rev-vdW-DF2": [0.0, 0.0, 0.0], "r²SCAN+rVV10": [0.0, 0.0, 0.0], "optB88-vdW": [0.0, 0.0, 0.0], "RPBE": [-1.0, -1.6, -2.0], "range": [1.0, 1.6, 2.0], "range_without_RPBE": [0.0, 0.0, 0.0]}}}, "in_rev-vdW-DF2": {"apart": {"SiCl2I2*": "Si to 1 Si; Cl to 1 Mo; I to 1 Mo (×2)", "SiCl2I*": "Cl to 1 Mo; Si to 1 Mo and 1 Si; I to 1 Mo", "I*": "I to 1 Mo and 1 Si"}, "along_the_path": {"before": {"eV_against_the_top_on_the_structures_mesh": -0.21, "parting_Si2–I4_Å": 2.74, "bonded": "Si to 1 Si; Cl to 1 Mo; I to 1 Mo (×2)"}, "top": {"eV_against_the_top_on_the_structures_mesh": 0.0, "parting_Si2–I4_Å": 3.62, "bonded": "Si to 1 Si; I to 1 Mo and 1 Si; I to 1 Mo"}, "after": {"eV_against_the_top_on_the_structures_mesh": -0.09, "parting_Si2–I4_Å": 3.74, "bonded": "Si to 1 Si; I to 1 Mo and 1 Si; I to 1 Mo"}}, "at_the_top": {"bonds_to_the_slab_Å": {"Si2–Si(s)": [2.37], "I4–Si(s)": [2.67], "I4–Mo(s)": [2.98], "I5–Mo(s)": [2.94]}, "own_bonds_Å": {"Cl1–Si2": 2.08, "Si2–Cl3": 2.11, "Si2–I5": 2.56}, "bader_charge_e": -0.7, "bader_charges_e": {"Cl1": -0.72, "Si2": 1.46, "Cl3": -0.73, "I4": -0.36, "I5": -0.36}, "work_function_eV": {"clean": 4.7, "with_it": 4.86}, "d_band_centre_of_the_bonded_atoms_when_clean_eV": -0.28, "largest_move_of_a_slab_atom_Å": 0.12, "wavenumbers_cm-1": "21i 38 39 40 60 78 90 101 108 122 128 206 304 454 511", "structure_Å": "Cl1 0.00 0.00 4.17; Si2 -0.10 -1.12 2.42; Cl3 -1.59 -2.58 2.72; I4 -2.83 1.25 2.17; I5 2.06 -2.48 2.38; Si(s) -0.12 -0.65 0.09; Mo(s) -2.50 0.17 -0.59; Si(s) -4.13 2.13 0.02; Mo(s) 1.54 -2.68 -0.51"}}, "run_times": ["a search for a fragment's poses with the learned potential PET-MAD (77 atoms): 606 s on 16 vCPUs (AMD EPYC).", "a search for a step's saddles with the learned potential PET-MAD (77 atoms): 772 s on 16 vCPUs (AMD EPYC).", "rev-vdW-DF2 search for a saddle and its ends in our DFT code, with the learned potential PET-MAD choosing the steps (77 atoms): 3,617 s on 16 vCPUs (AMD EPYC).", "rev-vdW-DF2 relaxation of a slab in our DFT code (72 atoms): 31 s on 16 vCPUs (AMD EPYC).", "rev-vdW-DF2 single point on a slab in our DFT code, with a search for lower electronic states, 3 runs (72 to 77 atoms): 15 to 437 s each on 16 vCPUs (AMD EPYC).", "r²SCAN+rVV10 single point on a slab in our DFT code, with a search for lower electronic states, 2 runs (72 to 77 atoms): 108 to 223 s each on 16 vCPUs (AMD EPYC).", "optB88-vdW single point on a slab in our DFT code, with a search for lower electronic states, 2 runs (72 to 77 atoms): 43 to 60 s each on 16 vCPUs (AMD EPYC).", "RPBE single point on a slab in our DFT code, with a search for lower electronic states, 2 runs (72 to 77 atoms): 35 to 60 s each on 16 vCPUs (AMD EPYC).", "searches for saddles and their ends with a learned potential, and not DFT (77 atoms): 23 s on one shared H100.", "rev-vdW-DF2 force constants of an adsorbate by finite differences in our DFT code (77 atoms): 643 s on 16 vCPUs (AMD EPYC)."]}